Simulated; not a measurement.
{"series": "Core levels after a step on amorphous Ta₂O₅ with 4.7 OH per nm²: first a precursor of Zr binds at O–H and loses NMe₂ as HNMe₂; and in this step H₂O replaces the grafted group's NMe₂ with OH, releasing HNMe₂", "what_changes": "the rest of the precursor", "about": "These values are gathered from the members' own records, and the series may have further members that aren't given here. A pair of members is compared in the methods that have both. The methods disagree on it if two put it in opposite orders, each by more than any stated margin, and it's otherwise too close to tell if one is within that margin. Signs are counted likewise. A percentage is null where the mean size is within the margin. Agreement between methods doesn't show that they're right.", "quantities": [{"quantity": "Zr 3d5/2 binding energy from the clean face's vacuum level, in eV", "methods_and_checks": ["Plane-wave PAW DFT in VASP 6.6.1, as the difference of total energies with and without a core hole, corrected on a surface for the hole's periodic images. Each functional takes the same structure, which r²SCAN+rVV10 in our DFT code relaxed, mostly from a learned potential's proposal. Each element's binding energies are tied to one measured line, so the functionals' agreement on their size shows little, and it's their changes between members that test them. The runs have a frozen core, and on our test molecules r²SCAN's 2p shifts of Al, Si, P and S were on average 6 to 7% larger than all-electron PySCF's, by up to 0.6 eV, and some metals' were off by as large a share or more. A small shift whose initial- and final-state parts nearly cancel can be off by a larger one. A member with unlike atoms of an element gives the sort that its note names. Unless the quantity names an element, that atom can be of another element from one member to the next, as the one that binds comes first. Outside metals each face has its own zero, its vacuum level, so a change of binding energy between faces includes that of their potentials, and spectra wouldn't show it as it stands. Members can differ in their site and coverage, and their own records have the known errors."], "members": [{"member": "Zr(NMe₂)₄", "note": "3d5/2 of Zr in C4H14N2OZr, bonded to O and 2 N, and to 3 O of the surface; its own record has a doubt; its sort is unchecked against measurements", "r²SCAN": 186.48, "HSE06": 186.53, "PBEsol": 186.12}, {"member": "ZrCp(NMe₂)₃", "note": "3d5/2 of Zr in C7H12NOZr, bonded to O, N and 5 C, and to O of the surface; its own record has a doubt; its sort is unchecked against measurements", "r²SCAN": 185.86, "HSE06": 185.81, "PBEsol": 185.56}], "agreement": {"margin": 0.1, "all methods": {"on_each_member's_sign": {"agree": 2, "disagree": 0}, "on_each_pair's_order": {"agree": 1, "disagree": 0}}, "HSE06 against r²SCAN": {"on_each_member's_sign": {"agree": 2, "disagree": 0}, "on_each_pair's_order": {"agree": 1, "disagree": 0}, "mean_difference": 0.0, "mean_absolute_difference_as_percent_of_the_mean_size": 0.0, "mean_absolute_difference_in_changes_between_members_as_percent_of_their_mean_size": 16.1}, "PBEsol against r²SCAN": {"on_each_member's_sign": {"agree": 2, "disagree": 0}, "on_each_pair's_order": {"agree": 1, "disagree": 0}, "mean_difference": -0.33, "mean_absolute_difference_as_percent_of_the_mean_size": 0.2, "mean_absolute_difference_in_changes_between_members_as_percent_of_their_mean_size": 9.7}}}, {"quantity": "O 1s binding energy from the clean face's vacuum level, in eV", "methods_and_checks": ["Plane-wave PAW DFT in VASP 6.6.1, as the difference of total energies with and without a core hole, corrected on a surface for the hole's periodic images. Each functional takes the same structure, which r²SCAN+rVV10 in our DFT code relaxed, mostly from a learned potential's proposal. Each element's binding energies are tied to one measured line, so the functionals' agreement on their size shows little, and it's their changes between members that test them. The runs have a frozen core, and on our test molecules r²SCAN's 2p shifts of Al, Si, P and S were on average 6 to 7% larger than all-electron PySCF's, by up to 0.6 eV, and some metals' were off by as large a share or more. A small shift whose initial- and final-state parts nearly cancel can be off by a larger one. A member with unlike atoms of an element gives the sort that its note names. Unless the quantity names an element, that atom can be of another element from one member to the next, as the one that binds comes first. Outside metals each face has its own zero, its vacuum level, so a change of binding energy between faces includes that of their potentials, and spectra wouldn't show it as it stands. Members can differ in their site and coverage, and their own records have the known errors."], "members": [{"member": "Zr(NMe₂)₄", "note": "1s of O in C4H14N2OZr, bonded to H and Zr; its own record has a doubt; its sort is unchecked against measurements", "r²SCAN": 536.02, "HSE06": 536.0, "PBEsol": 536.04}, {"member": "ZrCp(NMe₂)₃", "note": "1s of O in C7H12NOZr, bonded to H and Zr; its own record has a doubt; its sort is unchecked against measurements", "r²SCAN": 536.5, "HSE06": 536.47, "PBEsol": 536.53}], "agreement": {"margin": 0.1, "all methods": {"on_each_member's_sign": {"agree": 2, "disagree": 0}, "on_each_pair's_order": {"agree": 1, "disagree": 0}}, "HSE06 against r²SCAN": {"on_each_member's_sign": {"agree": 2, "disagree": 0}, "on_each_pair's_order": {"agree": 1, "disagree": 0}, "mean_difference": -0.025, "mean_absolute_difference_as_percent_of_the_mean_size": 0.0, "mean_absolute_difference_in_changes_between_members_as_percent_of_their_mean_size": 2.1}, "PBEsol against r²SCAN": {"on_each_member's_sign": {"agree": 2, "disagree": 0}, "on_each_pair's_order": {"agree": 1, "disagree": 0}, "mean_difference": 0.025, "mean_absolute_difference_as_percent_of_the_mean_size": 0.0, "mean_absolute_difference_in_changes_between_members_as_percent_of_their_mean_size": 2.1}}}, {"quantity": "N 1s binding energy from the clean face's vacuum level, in eV", "methods_and_checks": ["Plane-wave PAW DFT in VASP 6.6.1, as the difference of total energies with and without a core hole, corrected on a surface for the hole's periodic images. Each functional takes the same structure, which r²SCAN+rVV10 in our DFT code relaxed, mostly from a learned potential's proposal. Each element's binding energies are tied to one measured line, so the functionals' agreement on their size shows little, and it's their changes between members that test them. The runs have a frozen core, and on our test molecules r²SCAN's 2p shifts of Al, Si, P and S were on average 6 to 7% larger than all-electron PySCF's, by up to 0.6 eV, and some metals' were off by as large a share or more. A small shift whose initial- and final-state parts nearly cancel can be off by a larger one. A member with unlike atoms of an element gives the sort that its note names. Unless the quantity names an element, that atom can be of another element from one member to the next, as the one that binds comes first. Outside metals each face has its own zero, its vacuum level, so a change of binding energy between faces includes that of their potentials, and spectra wouldn't show it as it stands. Members can differ in their site and coverage, and their own records have the known errors."], "members": [{"member": "Zr(NMe₂)₄", "note": "1s of N in C4H14N2OZr, bonded to H, 2 C and Zr; its own record has a doubt; its sort is unchecked against measurements", "r²SCAN": 404.72, "HSE06": 404.84, "PBEsol": 404.76}, {"member": "ZrCp(NMe₂)₃", "note": "1s of N in C7H12NOZr, bonded to 2 C and Zr; its own record has a doubt; its sort is unchecked against measurements", "r²SCAN": 402.62, "HSE06": 402.64, "PBEsol": 402.78}], "agreement": {"margin": 0.1, "all methods": {"on_each_member's_sign": {"agree": 2, "disagree": 0}, "on_each_pair's_order": {"agree": 1, "disagree": 0}}, "HSE06 against r²SCAN": {"on_each_member's_sign": {"agree": 2, "disagree": 0}, "on_each_pair's_order": {"agree": 1, "disagree": 0}, "mean_difference": 0.07, "mean_absolute_difference_as_percent_of_the_mean_size": 0.0, "mean_absolute_difference_in_changes_between_members_as_percent_of_their_mean_size": 4.8}, "PBEsol against r²SCAN": {"on_each_member's_sign": {"agree": 2, "disagree": 0}, "on_each_pair's_order": {"agree": 1, "disagree": 0}, "mean_difference": 0.1, "mean_absolute_difference_as_percent_of_the_mean_size": 0.0, "mean_absolute_difference_in_changes_between_members_as_percent_of_their_mean_size": 5.7}}}, {"quantity": "C 1s binding energy from the clean face's vacuum level, in eV", "methods_and_checks": ["Plane-wave PAW DFT in VASP 6.6.1, as the difference of total energies with and without a core hole, corrected on a surface for the hole's periodic images. Each functional takes the same structure, which r²SCAN+rVV10 in our DFT code relaxed, mostly from a learned potential's proposal. Each element's binding energies are tied to one measured line, so the functionals' agreement on their size shows little, and it's their changes between members that test them. The runs have a frozen core, and on our test molecules r²SCAN's 2p shifts of Al, Si, P and S were on average 6 to 7% larger than all-electron PySCF's, by up to 0.6 eV, and some metals' were off by as large a share or more. A small shift whose initial- and final-state parts nearly cancel can be off by a larger one. A member with unlike atoms of an element gives the sort that its note names. Unless the quantity names an element, that atom can be of another element from one member to the next, as the one that binds comes first. Outside metals each face has its own zero, its vacuum level, so a change of binding energy between faces includes that of their potentials, and spectra wouldn't show it as it stands. Members can differ in their site and coverage, and their own records have the known errors."], "members": [{"member": "Zr(NMe₂)₄", "note": "1s of C in C4H14N2OZr, bonded to 3 H and N; its own record has a doubt; its sort is unchecked against measurements", "r²SCAN": 290.59, "HSE06": 290.65, "PBEsol": 290.51}, {"member": "ZrCp(NMe₂)₃", "note": "1s of C in C7H12NOZr, bonded to 3 H and N; its own record has a doubt; its sort is unchecked against measurements", "r²SCAN": 290.47, "HSE06": 290.5, "PBEsol": 290.42}], "agreement": {"margin": 0.1, "all methods": {"on_each_member's_sign": {"agree": 2, "disagree": 0}, "on_each_pair's_order": {"agree": 0, "disagree": 0, "too_close_to_tell": 1}}, "HSE06 against r²SCAN": {"on_each_member's_sign": {"agree": 2, "disagree": 0}, "on_each_pair's_order": {"agree": 1, "disagree": 0}, "mean_difference": 0.045, "mean_absolute_difference_as_percent_of_the_mean_size": 0.0, "mean_absolute_difference_in_changes_between_members_as_percent_of_their_mean_size": 25.0}, "PBEsol against r²SCAN": {"on_each_member's_sign": {"agree": 2, "disagree": 0}, "on_each_pair's_order": {"agree": 0, "disagree": 0, "too_close_to_tell": 1}, "mean_difference": -0.065, "mean_absolute_difference_as_percent_of_the_mean_size": 0.0, "mean_absolute_difference_in_changes_between_members_as_percent_of_their_mean_size": 25.0}}}, {"quantity": "shift from the substrate's own line, of a surface atom that the species has changed, in eV", "methods_and_checks": ["Plane-wave PAW DFT in VASP 6.6.1, as the difference of total energies with and without a core hole, corrected on a surface for the hole's periodic images. Each functional takes the same structure, which r²SCAN+rVV10 in our DFT code relaxed, mostly from a learned potential's proposal. Each element's binding energies are tied to one measured line, so the functionals' agreement on their size shows little, and it's their changes between members that test them. The runs have a frozen core, and on our test molecules r²SCAN's 2p shifts of Al, Si, P and S were on average 6 to 7% larger than all-electron PySCF's, by up to 0.6 eV, and some metals' were off by as large a share or more. A small shift whose initial- and final-state parts nearly cancel can be off by a larger one. A member with unlike atoms of an element gives the sort that its note names. Unless the quantity names an element, that atom can be of another element from one member to the next, as the one that binds comes first. Outside metals each face has its own zero, its vacuum level, so a change of binding energy between faces includes that of their potentials, and spectra wouldn't show it as it stands. Members can differ in their site and coverage, and their own records have the known errors."], "members": [{"member": "Zr(NMe₂)₄", "note": "1s of surface O bonded to 2 Ta, and to Zr of the species; the mean of 1 at -0.06 and 1 at 0.38 in r²SCAN; its own record has a doubt; its sort is unchecked against measurements", "r²SCAN": 0.16, "HSE06": 0.15, "PBEsol": 0.11}, {"member": "ZrCp(NMe₂)₃", "note": "1s of surface O bonded to Ta, and to Zr of the species; its own record has a doubt; its sort is unchecked against measurements", "r²SCAN": -0.59, "HSE06": -0.68, "PBEsol": -0.58}], "agreement": {"margin": 0.1, "all methods": {"on_each_member's_sign": {"agree": 2, "disagree": 0}, "on_each_pair's_order": {"agree": 1, "disagree": 0}}, "HSE06 against r²SCAN": {"on_each_member's_sign": {"agree": 2, "disagree": 0}, "on_each_pair's_order": {"agree": 1, "disagree": 0}, "mean_difference": -0.05, "mean_absolute_difference_as_percent_of_the_mean_size": 13.3, "mean_absolute_difference_in_changes_between_members_as_percent_of_their_mean_size": 10.7}, "PBEsol against r²SCAN": {"on_each_member's_sign": {"agree": 2, "disagree": 0}, "on_each_pair's_order": {"agree": 1, "disagree": 0}, "mean_difference": -0.02, "mean_absolute_difference_as_percent_of_the_mean_size": 8.0, "mean_absolute_difference_in_changes_between_members_as_percent_of_their_mean_size": 8.0}}}]}